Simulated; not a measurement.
{"formula": "SrHCl3", "space_group": "P2_1/c", "property": "Bader charges", "method": {"name": "r²SCAN, with Bader's analysis of the density", "program": "our DFT code", "known_error": "In our tests on over 100 crystals, our DFT code's and VASP's mean charges of an element differed by 0.01 e in the median, and by about 0.3 e at most, in perchlorates, where our DFT code's match a calculation with all the electrons."}, "notes": ["Sites are numbered by element in the order of the structure's list, and are given only where an element's atoms differ by 0.05 e or more.", "A Bader charge is not an oxidation state: in a salt it's usually smaller, and in an alloy it also counts how the atoms share the space.", "Our own script averages the atoms' charges, and gives any maximum of the density on a bond between two like atoms of a non-metal or metalloid to those atoms.", "The remaining notes are on the crystal's structure and ground state.", "The gap of a halide in r²SCAN is typically 25 to 35% too narrow, by our tests."], "values": {"mean_charges_e": {"Sr": 1.65, "H": 0.41, "Cl": -0.69}, "charges_of_unlike_sites_e": {"Cl1": -0.81, "Cl2": -0.49, "Cl3": -0.76}, "mean_basin_volumes_Å3": {"Sr": 18.8, "H": 3.1, "Cl": 31.6}}, "structure": {"cell": {"a": 7.637, "b": 8.22, "c": 10.644, "beta": 134.23}, "sites": [["Sr", "4e", 0.1171, 0.1365, 0.2429], ["H", "4e", 0.2856, 0.5526, 0.156], ["Cl", "4e", 0.1175, 0.1623, 0.9695], ["Cl", "4e", 0.2863, 0.0036, 0.7759], ["Cl", "4e", 0.3284, 0.6347, 0.0095]], "relaxed_in": "r²SCAN", "starting_structure": "a calculated one from the Alexandria database"}, "ground_state": {"method": "r²SCAN", "program": "our DFT code", "energy_above_hull_meV_per_atom": 23, "magnetic_order": "none"}, "notes_on_the_results": {"notes": ["The basins leave out 2% of the cell, where the density is under 0.001 electrons per bohr³."]}, "run_times": {"this_property": ["Our DFT code, r²SCAN single point with Bader charges (20 atoms, 90 k-points): 19 s on 16 vCPUs (Intel Xeon)."]}}